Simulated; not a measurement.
{"formula": "Sr2La4Mg2RuO12", "space_group": "P4/nmm", "property": "orbital make-up of the electronic states", "method": {"name": "r²SCAN, with Löwdin's projections of the states", "program": "our DFT code", "known_error": "In our tests on 61 crystals, our DFT code and VASP agreed within 0.05 eV on a centre and 1 point on a share nine times in ten, but another choice of orbitals often changes a share by 10 to 60% of itself, and typically moves a centre by 0.1 eV, or by 0.3 for an early metal's d and 0.7 for a metal's p."}, "notes": ["Our DFT code projects the states on free atoms' orbitals, made orthogonal by Löwdin's method, and our own script averages over energy, so counts and shares are approximate.", "A shell's centre is the mean energy of the middle 80% of its filled states, over all its element's atoms, and its marks are the means around their 10% and 90% points. Its count includes its share of the bonds, so a formally empty shell has one too.", "What a shell has below the lowest energy that is counted, as in the 2s bands of N, O and F, is left out, so its count can be short.", "Energies are from the Fermi level, and states are counted down to −12 eV. A shell may have gaps between its marks, so its centre is a mean and needn't be a level. Weight in a distant band can pull a mark far out, and the centre too.", "Densities of states are of both spins, and are converged to about 5%, except beside narrow peaks and in dips. Those at the Fermi level are averaged over about 0.1 eV, so beside a steep edge they take in its tail.", "The rest of the states lies in shells that aren't named, such as most elements' outer s, or in no orbital, as between the atoms. Most metals' empty p shells aren't projected on, so their neighbours' counts and shares take in part of that weight.", "The empty d shell of Sr is projected on for the shares, and not for the counts.", "The d shells of Sr and La are wide enough to take in part of the neighbours' states, so their weight in the filled states and at the Fermi level can be too high.", "The f shell of La is empty in the free atom, so its count is mixed in from other states, and its weight in the filled states and at the Fermi level depends much on the projection.", "The remaining notes are on the crystal's structure and ground state.", "Without a U, r²SCAN can turn an insulating oxide or halide with moments into a metal.", "r²SCAN can give a metal moments that are too large, or that the real one lacks, and can choose the wrong order."], "caution": "The crystal's structure or ground state is in some doubt; see the notes after the results.", "values": {"filled_shells": {"La 5d": {"electrons_per_atom": 1.2, "centre_eV": -3.07, "lower_mark_eV": -4.3, "upper_mark_eV": -2.1}, "La 4f": {"electrons_per_atom": 0.2, "centre_eV": -2.29, "lower_mark_eV": -3.8, "upper_mark_eV": -1.4}, "Ru 4d": {"electrons_per_atom": 5.9, "centre_eV": -4.0, "lower_mark_eV": -7.3, "upper_mark_eV": -0.4}, "O 2p": {"electrons_per_atom": 5.0, "centre_eV": -2.85, "lower_mark_eV": -5.2, "upper_mark_eV": -1.4}}, "states_at_the_fermi_level_per_eV_per_atom": 0.067, "mean_states_per_eV_per_atom_in_ranges_from_the_fermi_level": {"−1.5 to 0 eV": 0.3, "−0.3 to 0 eV": 0.11, "0 to 0.3 eV": 0.061, "0 to 1.5 eV": 0.074}, "shares_at_the_fermi_level_percent": {"Ru 4d": 65, "O 2p": 29, "Sr 4d": 3, "the rest": 2}, "states_at_the_fermi_level_per_eV_per_atom_of_its_element": {"Sr 4d": 0.024, "La 5d": 0.002, "La 4f": 0.001, "Ru 4d": 0.92, "O 2p": 0.034}}, "structure": {"origin_choice": 2, "cell": {"a": 3.886, "c": 37.801}, "sites": [["Sr", "2c", 0.25, 0.25, 0.0348], ["Sr", "2c", 0.25, 0.25, 0.1321], ["La", "2c", 0.25, 0.25, 0.3715], ["La", "2c", 0.25, 0.25, 0.4625], ["La", "2c", 0.25, 0.25, 0.7035], ["La", "2c", 0.25, 0.25, 0.7948], ["Mg", "2c", 0.25, 0.25, 0.2505], ["Mg", "2c", 0.25, 0.25, 0.583], ["Ru", "2c", 0.25, 0.25, 0.916], ["O", "2c", 0.25, 0.25, 0.194], ["O", "2c", 0.25, 0.25, 0.3099], ["O", "2c", 0.25, 0.25, 0.5242], ["O", "2c", 0.25, 0.25, 0.6419], ["O", "2c", 0.25, 0.25, 0.861], ["O", "2c", 0.25, 0.25, 0.9703], ["O", "4f", 0.75, 0.25, 0.0835], ["O", "4f", 0.75, 0.25, 0.2509], ["O", "4f", 0.75, 0.25, 0.417]], "relaxed_in": "r²SCAN", "starting_structure": "a calculated one from the Materials Project"}, "ground_state": {"method": "r²SCAN", "program": "our DFT code", "energy_above_hull_meV_per_atom": 42, "magnetic_order": "ferromagnetic", "kind_of_order_is_decided_in_this_method": false}, "notes_on_the_results": {"notes": ["Within 1.5 eV of the Fermi level the density of states, per eV and atom and averaged over about 0.1 eV, is highest (0.81) at −1.30 eV. Within 1.5 eV of the Fermi level it is lowest (0.039) at the upper end of that range.", "The remaining notes are on the crystal's structure and ground state.", "The crystal's relaxation began in space group C2/m with 42 atoms in the primitive cell, and ended within 0.03 Å of the higher symmetry of space group P4/nmm.", "The magnetic order is undecided, since the lowest states are too close to rank with confidence.", "The ground state leaves out spin–orbit coupling, which is strong on Ru, and can change or remove the moments, and with them the order and any gap."]}, "run_times": {"this_property": ["Our DFT code, r²SCAN single point with density of states, 2 runs (42 atoms, 243 k-points, 867-point k-mesh for the density of states, spin-polarised): 7.3 to 20 min each on 16 vCPUs.", "Of these, the runs added for the analysis of the shells (methods run: r²SCAN) used 1.9 vCPU-hours.", "Of these, the runs added for the analysis of the Fermi level (methods run: r²SCAN) used 5.4 vCPU-hours.", "A calculation may also rest on runs that weren't added for it."]}}